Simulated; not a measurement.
{"formula": "Ag2CrO4", "space_group": "Pnma", "property": "relaxed structure and ground state", "method": {"name": "PBE0", "program": "dft", "in_general": "The crystal is relaxed with density functional theory in a plane-wave PAW code, using PBE0, a hybrid functional with a quarter of exact exchange, with spin. DFT starts from a learned potential's guess (PET-MAD or PET-OMat) where that lies near the starting structure, and from the starting structure too where the guess goes far. A few collinear magnetic orders are tried wherever a moment survives, and the relaxation keeps the starting symmetry unless such an order lowers it. All this is at 0 K, for perfectly ordered crystals, without zero-point energy, spin–orbit coupling, a Hubbard U or long-range dispersion forces. Here r²SCAN relaxes each crystal first and searches its magnetic orders. PBE0 then relaxes it again on a coarser k-mesh, and its energy is corrected to the usual mesh by the change that r²SCAN shows between the two. In HSE06, where we tested it, that leaves an error of about 2 meV per atom in an insulator, and up to 20 in a metal. Where both functionals give a crystal no moments and a gap of over 0.15 eV, and r²SCAN shows that the coarser mesh displaces its structure, that is corrected in the same way.", "caveats": ["Here k is in the reciprocal axes of the conventional cell. PBE0 is meant for wide gaps. In our tests, those that it put under 5 eV were 0.5 eV too wide on average, though ZnO's and AgCl's were a little too narrow."]}, "values": {"volume_Å3_per_atom": 14.43, "density_g_per_cm3": 5.45, "formation_energy_eV_per_atom": -0.903, "band_gap_eV": 3.68, "least_direct_gap_eV": 3.73, "magnetic_order": "none"}, "structure": {"cell": {"a": 10.231, "b": 6.991, "c": 5.65}, "sites": [["Ag", "4a", 0, 0, 0], ["Ag", "4c", 0.1406, 0.25, 0.5116], ["Cr", "4c", 0.3187, 0.25, 0.0325], ["O", "4c", 0.16, 0.25, 0.0886], ["O", "4c", 0.3465, 0.25, 0.7502], ["O", "8d", 0.1153, 0.5602, 0.6512]], "relaxed_in": "PBE0", "starting_structure": "a measured one from the Crystallography Open Database", "before_relaxation": {"space_group": "Pnma", "cell": {"a": 10.063, "b": 7.029, "c": 5.54}, "sites": [["Ag", "4a", 0, 0, 0], ["Ag", "4c", 0.134, 0.25, 0.4967], ["Cr", "4c", 0.3161, 0.25, 0.0161], ["O", "4c", 0.1506, 0.25, 0.0677], ["O", "4c", 0.3502, 0.25, 0.7211], ["O", "8d", 0.1155, 0.5647, 0.6417]]}}, "measured": ["Measured at an unlisted temperature: a = 10.063 Å, b = 7.029 Å and c = 5.540 Å (Hackert and Jacobson, Journal of Solid State Chemistry, 1971; COD 1509782). The relaxed volume is 3.1% larger. In the measured cell, the relaxed fractional coordinates put every atom within 0.17 Å of its measured place."], "notes_on_the_results": {"notes": ["Relaxed Ag₂CrO₄: space group Pnma, 28 atoms in the primitive cell, 14.43 Å³ per atom, 5.45 g/cm³", "Neighbours: Ag1 has 6 O (2 at 2.33, 2 at 2.45 and 2 at 2.74 Å) [AgO₆ octahedron, uneven bonds]. Ag2 has 4 O (2 at 2.32, 1 at 2.40 and 1 at 2.50 Å) [AgO₄, with angles of 85, 110, 118 and 138°]. Cr has 4 O (1 at 1.62, 2 at 1.63 and 1 at 1.65 Å) [CrO₄ tetrahedron]. O1 has 1 Cr at 1.65 Å and 3 Ag (1 at 2.40 and 2 at 2.45 Å). O2 has 1 Cr at 1.62 Å and 3 Ag (1 at 2.50 and 2 at 2.74 Å). O3 has 1 Cr at 1.63 Å and 2 Ag at 2.32 and 2.33 Å. The shortest Ag–Cr distance is 3.26 Å and Ag–Ag 3.50 Å.", "DFT ends in this structure both from the starting structure and from a learned potential's guess. Those two relaxations were in r²SCAN, from whose result PBE0 went on.", "Formation energy: −0.903 eV per atom, from fcc Ag (space group Fm-3m), antiferromagnetic bcc Cr (space group Im-3m) and O₂ molecules.", "Magnetism: no moments. No lower state with moments came from a search in r²SCAN, or from a start with high spins in PBE0.", "r²SCAN had relaxed the crystal to 13.70 Å³ per atom.", "Band gap (PBE0): 3.68 eV, indirect, from Γ to a point near k = (0, 0, 0.4). The least direct gap is 3.73 eV, at a point near k = (0, 0, 0.33). On this structure r²SCAN's gap is 1.82 eV, and its least direct gap is 1.88 eV. Here k is in the reciprocal axes of the conventional cell. PBE0 is meant for wide gaps. In our tests, those that it put under 5 eV were 0.5 eV too wide on average, though ZnO's and AgCl's were a little too narrow."]}, "run_times": {"this_calculation": ["The learned potential PET-OMat, first guess at the structure, which DFT may not use (28 atoms): 11 s on 4 vCPUs (AMD EPYC).", "r²SCAN single point, 3 runs (28 atoms): from 15 s (18 k-points) to 32 s (24 k-points, spin-polarised) on 4 vCPUs, summing to 75 s.", "r²SCAN single point, 2 runs (28 atoms, 108 k-points): 10 to 16 s each on 16 vCPUs.", "r²SCAN relaxation, 2 runs (28 atoms): 8 s (18 k-points, 5 steps) and 14 s (24 k-points, 7 steps) on 16 vCPUs (AMD EPYC).", "PBE0 single point, 2 runs (28 atoms, 18 k-points): 27 s and 62 s (spin-polarised) on 16 vCPUs.", "PBEsol+U single point (28 atoms, 8 k-points, spin-polarised): 18 s on 4 vCPUs (Intel Xeon).", "PBE0 single point (28 atoms, 18 k-points, spin-polarised): 5.0 min on 16 vCPUs (Intel Xeon).", "PBE0 relaxation (28 atoms, 18 k-points, 7 steps): 2.0 min on 16 vCPUs (AMD EPYC).", "r²SCAN single point with band energies (28 atoms, 24 k-points, bands at 53 k-points): 12 s on 16 vCPUs (AMD EPYC).", "r²SCAN single point with band energies (28 atoms, 24 k-points, bands at 13 k-points): 23 s on 4 vCPUs (Intel Xeon).", "PBE0 single point with band energies (28 atoms, 24 k-points, bands at 2 k-points): 35 s on 16 vCPUs (AMD EPYC).", "Together these used 2.8 vCPU-hours."]}}